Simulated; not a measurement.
{"formula": "Ba2Mn0.5Zn0.5ReO6", "space_group": "Fm-3m", "property": "random alloy", "of": {"alloy": "Ba2Mn1-xZnxReO6", "x": 0.5}, "method": {"name": "r²SCAN+U (U = 1.7 eV on Mn) on a special quasirandom cell of 120 atoms, at 0 K and without the entropy of mixing; the gap is HSE06's without spin–orbit coupling, from that cell's highest filled level to its lowest empty one", "program": "The DFT code, and icet 4.0 for the arrangement", "known_error": "In our tests on 44 magnetic insulators of 3d metals, HSE06 missed the measured gap, mostly an edge of absorption, by 0.7 eV on average, and was usually too wide."}, "notes": ["The gap is that of one small arrangement, whose outermost levels may lie on a few atoms, so it can differ in a larger cell.", "In our tests two codes' mixing energies differed by up to 1.3 meV per atom, which here would be 0.05 eV in the interaction parameter.", "HSE06 can hold up the moments of an open d shell, and open a false gap in a compound that is really a metal, or make a real gap far too wide.", "r²SCAN+U can choose the wrong magnetic order for an end member, or give one to a crystal that really has none.", "Spin–orbit coupling is left out, though it is strong on Re, and can change or remove the moments, and with them the order and any gap.", "The cell has only 12 shared sites, so it is a rough stand-in for a random alloy.", "The distances are means over each shared site's 6 nearest atoms."], "values": {"band_gap_eV": 1.16, "mixing_energy_meV_per_atom": -0.6, "interaction_parameter_eV_per_shared_site": -0.026, "formation_energy_eV_per_atom": -2.544, "net_spin_moment_μB_per_atom": 0.15, "mean_sizes_of_spin_moments_in_atomic_spheres_μB": {"Mn": 4.15, "Re": 0.39}, "density_g_per_cm3": 7.57, "volume_Å3_per_atom": 13.53, "volume_above_vegards_law_percent": 0.2, "mean_nearest_neighbour_distances_Å": {"Mn–O": 2.16, "Zn–O": 2.14}}, "structure": {"cell": {"a": 8.149}, "sites": [["Ba", "8c", 0.25, 0.25, 0.25], [{"Mn": 0.5, "Zn": 0.5}, "4a", 0, 0, 0], ["Re", "4b", 0.5, 0.5, 0.5], ["O", "24e", 0.2638, 0, 0]], "relaxed_in": "r²SCAN+U", "starting_structure": "one between the relaxed Ba2MnReO6 and Ba2ZnReO6, both begun in the structure of Ba2MnReO6, which is a calculated one from the Materials Project"}, "ground_state": {"method": "r²SCAN+U", "program": "dft", "energy_above_hull_meV_per_atom": 1}, "notes_on_the_results": {"notes": ["The mixing energy takes the end members on the cell's own k-points, and would be −0.6 meV per atom with them on their usual meshes. In our tests on small cells of metals, the k-points left errors of up to 4 meV per atom in the mixing energy.", "The cell's spins were started in the ferrimagnetic order that was found for Ba2MnReO6, but any on Zn as they lie in Ba2ZnReO6, with its ions' orbitals filled as in the end members. No other start was tried, so a lower state may exist, and a real alloy's spins may be disordered. The mixing energy is taken from each end member's own lowest state, which for Ba2ZnReO6 is ferromagnetic.", "Of its spins, 12 of the 12 on Re ended against the net moment, and none had turned over.", "The structure is the supercell's average, in Ba2MnReO6's symmetry, and the atoms lie up to 0.08 Å from its sites. A learned potential took the relaxation's first steps, and DFT finished it.", "The formation energy is relative to bcc Ba, Mn's fitted energy, hcp Zn, hcp Re and O₂'s fitted energy."]}, "run_times": {"this_property": ["r²SCAN+U single point, 24 runs (spin-polarised): from 5 s (10 atoms, 4×4×4 k-mesh) to 22 s (20 atoms, 108 k-points, light settings) on 4 vCPUs (AMD EPYC), summing to 4.0 min.", "r²SCAN+U single point (40 atoms, 54 k-points, spin-polarised, light settings): 15 s on 16 vCPUs (AMD EPYC).", "r²SCAN+U search for the lowest filling of the orbitals, 2 runs (10 atoms, 16 k-points, spin-polarised, light settings): 3 to 52 s each on 4 vCPUs (AMD EPYC).", "r²SCAN+U relaxation, 5 runs (spin-polarised): from 8 s (10 atoms, 7×7×7 k-mesh, 4 steps) to 19 s (20 atoms, 150 k-points, 7 steps) on 16 vCPUs (AMD EPYC), summing to 58 s.", "r²SCAN+U single point (20 atoms, 108 k-points, spin-polarised, light settings): 98 s on 4 vCPUs (AMD EPYC).", "r²SCAN+U single point with band energies (10 atoms, 9×9×9 k-mesh, bands at 72 k-points, spin-polarised): 10 s on 16 vCPUs (AMD EPYC).", "r²SCAN+U single point with band energies (10 atoms, 9×9×9 k-mesh, bands at 6 k-points, spin-polarised): 14 s on 4 vCPUs (AMD EPYC).", "r²SCAN+U single point with density of states (10 atoms, 5×5×5 k-mesh, 10×10×10 k-mesh for the density of states, spin-polarised): 15 s on 4 vCPUs (AMD EPYC).", "r²SCAN+U+SOC single point with density of states (10 atoms, 5×5×5 k-mesh, 10×10×10 k-mesh for the density of states): 36 s on 16 vCPUs (AMD EPYC).", "The learned potential PET-MAD, first guess at the structure, which DFT may not use (10 atoms): 15 s on 4 vCPUs (AMD EPYC).", "r²SCAN single point, 14 runs: from 7 s (10 atoms, 6×6×6 k-mesh, light settings) to 33 s (20 atoms, 108 k-points, spin-polarised, light settings) on 4 vCPUs (Intel Xeon), summing to 4.1 min.", "r²SCAN single point, 6 runs (spin-polarised): from 12 s (20 atoms, 108 k-points, light settings) to 66 s (10 atoms, 864 k-points) on 16 vCPUs (Intel Xeon), summing to 2.5 min.", "r²SCAN relaxation, 4 runs (spin-polarised): from 8 s (10 atoms, 7×7×7 k-mesh, 5 steps) to 28 s (20 atoms, 150 k-points, 7 steps) on 16 vCPUs (Intel Xeon), summing to 54 s.", "r²SCAN single point with band energies (10 atoms, 7×7×7 k-mesh, bands at 114 k-points, spin-polarised): 16 s on 16 vCPUs (Intel Xeon).", "r²SCAN single point with band energies, 2 runs (10 atoms, 7×7×7 k-mesh, bands at 24 k-points, spin-polarised): 29 to 45 s each on 4 vCPUs (Intel Xeon).", "The learned potential PET-OMat, relaxations of the shaken end members, with the choice of their supercell (120 atoms): 37 s on 4 vCPUs (AMD EPYC).", "icet and the learned potential PET-OMat, search for a special quasirandom structure, and its relaxation to start DFT from (120 atoms): 20 s on 4 vCPUs (AMD EPYC).", "r²SCAN+U relaxation, unconverged, 5 runs (120 atoms, 36 k-points, spin-polarised): from 24 min to 51 min (both of those: 6 steps) on 32 vCPUs (Intel Xeon), summing to 2.9 h.", "r²SCAN+U relaxation (120 atoms, 36 k-points, spin-polarised, 5 steps): 23 min on 32 vCPUs (Intel Xeon).", "r²SCAN+U single point (120 atoms, 72 k-points, spin-polarised): 13 min on 32 vCPUs (Intel Xeon).", "r²SCAN+U single point (10 atoms, 864 k-points, spin-polarised): 3.1 min on 4 vCPUs (Intel Xeon).", "r²SCAN+U single point with band energies, 3 runs (120 atoms, 72 k-points, spin-polarised): from 21 min (bands at 64 k-points) to 29 min (bands at 83 k-points) on 32 vCPUs (Intel Xeon), summing to 76 min.", "HSE06 single point with band energies (120 atoms, 4 k-points, bands at 3 k-points, spin-polarised): 19 min on 32 vCPUs (Intel Xeon).", "Together these used 164 vCPU-hours.", "Of these, the runs added for a random alloy's supercell (methods run: r²SCAN+U, a learned potential, r²SCAN, HSE06) used 164 vCPU-hours.", "A calculation may also rest on runs that weren't added for it.", "Its runs, timed or not, include those on its pure end members."]}}